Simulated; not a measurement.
{"formula": "WRh4Zn3", "space_group": "P4/mmm", "property": "Bader charges", "method": {"name": "r²SCAN, with Bader's analysis of the density", "program": "our DFT code", "known_error": "In our tests on over 100 crystals, our DFT code's and VASP's mean charges of an element differed by 0.01 e in the median, and by about 0.3 e at most, in perchlorates, where our DFT code's match a calculation with all the electrons."}, "notes": ["Sites are numbered by element in the order of the structure's list, and are given only where an element's atoms differ by 0.05 e or more.", "A Bader charge is not an oxidation state: in a salt it's usually smaller, and in an alloy it also counts how the atoms share the space.", "Our own script averages the atoms' charges, and gives any maximum of the density on a bond between two like atoms of a non-metal or metalloid to those atoms.", "Electrons between the atoms, as in an electride, count as an atom's unless the density has a maximum there.", "The values leave out spin–orbit coupling."], "structure": {"cell": {"a": 4.22, "c": 6.16}, "sites": [["W", "1a", 0, 0, 0], ["Rh", "4i", 0, 0.5, 0.2494], ["Zn", "1b", 0, 0, 0.5], ["Zn", "1c", 0.5, 0.5, 0], ["Zn", "1d", 0.5, 0.5, 0.5]], "relaxed_in": "r²SCAN", "starting_structure": "a calculated one from the Alexandria database"}, "values": {"mean_charges_e": {"W": 1.09, "Rh": -0.6, "Zn": 0.43}, "charges_of_unlike_sites_e": {"Zn1": 0.4, "Zn2": 0.46, "Zn3": 0.45}, "mean_basin_volumes_Å3": {"W": 13.4, "Rh": 16.1, "Zn": 10.6}}, "ground_state": {"method": "r²SCAN", "program": "our DFT code", "energy_above_hull_meV_per_atom": 14, "magnetic_order": "none"}, "run_times": {"this_property": ["Our DFT code, r²SCAN single point with Bader charges (8 atoms, 810 k-points): 27 s on 4 vCPUs (AMD EPYC)."]}}